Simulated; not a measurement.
{"formula": "ZnMoO4", "space_group": "P2/c", "property": "electric field gradients and quadrupole couplings", "method": {"name": "r²SCAN", "program": "dft", "known_error": "In our tests on 74 crystals, 83 quadrupole couplings of various elements lay typically 10% from the measured ones, and within 25% four times in five, though small ones can be far off."}, "notes": ["The gradients are for atoms at rest. Vzz is the tensor's principal value of largest size. A coupling is the size of eQVzz/h, for the isotope's tabulated quadrupole moment Q (Stone, IAEA, INDC(NDS)-0833, 2021). A site's number counts its element's sites in the structure's order.", "The remaining notes are on the crystal's structure and ground state.", "The gap in r²SCAN is typically 20 to 30% too narrow, by our tests."], "caution": "Some of these results are doubtful; see the notes after them.", "structure": {"cell": {"a": 4.677, "b": 5.742, "c": 4.869, "beta": 90.13}, "sites": [["Zn", "2e", 0, 0.1873, 0.25], ["Mo", "2f", 0.5, 0.6898, 0.25], ["O", "4g", 0.2444, 0.1232, 0.5942], ["O", "4g", 0.2825, 0.3946, 0.0598]], "relaxed_in": "r²SCAN", "starting_structure": "a calculated one from the Materials Project"}, "values": {"sites": {"Zn": {"Vzz_1e21_V_per_m2": 2.39, "asymmetry": 0.45, "Vzz_axis": "along b", "isotope": "67Zn", "quadrupole_coupling_size_MHz": 7.06, "highest_NQR_line_MHz": 2.04}, "Mo": {"Vzz_1e21_V_per_m2": 10.1, "asymmetry": 0.82, "isotope": "95Mo", "quadrupole_coupling_size_MHz": 5.38, "highest_NQR_line_MHz": 1.47}, "O1": {"Vzz_1e21_V_per_m2": -1.96, "asymmetry": 0.18, "isotope": "17O", "quadrupole_coupling_size_MHz": 1.22, "highest_NQR_line_MHz": 0.362}, "O2": {"Vzz_1e21_V_per_m2": -4.77, "asymmetry": 0.94, "isotope": "17O", "quadrupole_coupling_size_MHz": 2.95, "highest_NQR_line_MHz": 0.788}}}, "ground_state": {"method": "r²SCAN", "program": "dft", "energy_above_hull_meV_per_atom": 0, "magnetic_order": "none"}, "notes_on_the_results": {"notes": ["Where the asymmetry is near 1, Vzz's sign and axis say little."]}, "run_times": {"this_property": ["r²SCAN single point with electric field gradients (12 atoms, 300 k-points): 9 s on 4 vCPUs (AMD EPYC)."]}}